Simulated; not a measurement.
{"step": "Ni(EtCp)* + H* → Ni* + EtCpH*", "abbreviations": {"EtCpH": "1-ethylcyclopentadiene, C7H10", "EtCp": "ethylcyclopentadienyl, C7H9"}, "face": "δ-Ni₂Si(100)", "about": "Part of a network of reactions for the thermal atomic layer deposition of Ni2Si on itself. The slab was cut from the crystal at rev-vdW-DF2's lattice (a = 5.016, b = 3.715, c = 7.040 Å), and is 6.9 Å thick, with its lowest 44% of atoms held and Ni outermost. In rev-vdW-DF2 it had the lowest surface energy, by only 1 to 3%, of 57 endings of 9 low-index faces that aren't polar, each in its smallest cell, at chemical potentials midway between those of the film's equilibria with its two neighbouring solids. In rev-vdW-DF2's tests of this slab with Cl, CO and an adatom, a finer k-mesh than the energies' moved an energy of adsorption by up to 0.007 eV (0.5%), a wider cell (where the site was the same) by 0.009 eV (0.7%), and more held layers by 0.07 eV (5.0%), where the percentages are of those energies' mean size. The film is taken to be this form of the crystal, though it may grow in another, or be amorphous.", "method": "Plane-wave PAW DFT in our DFT code. rev-vdW-DF2 made the structures and vibrations, from starts that learned potentials proposed, and r²SCAN+rVV10, optB88-vdW and RPBE are single points on those structures. optB88-vdW is close kin to rev-vdW-DF2, so their agreement shows little, and RPBE has no dispersion, so it binds large fragments too weakly. A star marks what is adsorbed. Each fragment is alone in its cell on a clean face, where a film that grows is crowded and rough. Energies are electronic, with no zero-point energy unless they say so. The slab is Ni48Si24, with its lowest 32 atoms held, in a cell of 1.05 nm² by 25 Å, with a dipole correction. Its k-mesh is 2×2 shifted for structures and 3×3 for energies, which are extrapolated from a Gaussian smearing of 0.2 eV. Each energy had a search for lower electronic states. rev-vdW-DF2's also tested for a magnet, and the other methods have spin only where it found one. Wavenumbers are with the slab held still, so by the reduced mass the stretch of a bond to one of its atoms is too low, by up to about half where that atom is much the lighter. Reactants and products are each at their lowest found, and apart, from runs that aren't among those timed here. Atoms count as bonded within 1.22 times the sum of their covalent radii plus 0.1 Å, and hollows of different stacking aren't told apart.", "search": "The learned potential PET-MAD began 32 scans, and refined the lowest, which it also tried at 24 other places. Another learned potential climbed from 32 copies of the lowest tops. DFT tried 2 of the lowest paths, and a lower one may exist. Moves between sites and conformers are taken to be faster than the step. One calculator jumped between all these structures, which is the likely cause of any warning on its trajectory's energy.", "known_errors": ["Against 15 barriers of small molecules on Ru, Rh, Ir and NiAl, derived from measurements (three are those of functionals that match molecular beams, one of them RPBE), the mean absolute error was 0.41 eV (46% of the mean size) in rev-vdW-DF2, 0.50 (55%) in r²SCAN+rVV10, 0.35 (39%) in optB88-vdW and 0.16 (18%) in RPBE. On average rev-vdW-DF2 put the 7 from the gas 0.56 eV (77%) too low, the 5 splittings on the surface 0.29 eV (31%) too low and the 3 recombinations 0.28 eV (22%) too high. In rev-vdW-DF2, 29 differences between them of over 0.2 eV (0.87 on average) were 58% off, and 86% had the right sign. So rev-vdW-DF2 missed our pass mark (0.2 eV and 25%, with differences under 50% off and 85% right in sign). RPBE met it. Trends between faces are barely tested. No measured case had a halogen, a precursor or a large ligand, or was on Mo or a silicide.", "In all 26 whole reactions that were checked against tabulated enthalpies (of metal halides, carbonyls and RuO₄), all four methods put the way from the gaseous precursor to the film too far uphill, by a mean 1.6 to 1.9 eV a molecule (47% to 57% of the mean size). Their spread doesn't show this error, and how it's shared among the steps is unknown.", "A random 162 steps were searched again on PET-MAD alone, about three times as hard and from another seed. In rev-vdW-DF2 its top was over 0.1 eV lower (about 14% of a typical barrier) in 24, and that much higher in 11. Only 10 of the lower ones were converged saddles that lead to the products, and those were at most 0.5 eV lower.", "As a test of the program alone, VASP made r²SCAN+rVV10 single points on the same structures for 1099 steps of smaller fragments without spin. Its barriers differed from our DFT code's by a mean 0.004 eV (0.6% of their mean size), and by at most 0.03."], "outcome": "The top is a saddle that was converged on DFT's forces, with a negative curvature along its mode. DFT relaxations from its two sides gave the structures before and after it. Those could stop at 0.05 eV/Å, so either may be a shelf and no true minimum. It's the highest point of a path of several stages, not all of which DFT followed.", "top_above_the_reactants_eV": {"rev-vdW-DF2": 0.74, "r²SCAN+rVV10": 0.85, "optB88-vdW": 0.7, "RPBE": 0.78, "range": "0.15 eV, 20% of their mean size (0.15 eV without RPBE)"}, "reaction_energy_eV": {"rev-vdW-DF2": 0.11, "r²SCAN+rVV10": 0.3, "optB88-vdW": -0.07, "RPBE": -0.01, "range": "0.37 eV, 302% of their mean size (0.37 eV without RPBE)", "signs": "differ"}, "rates": {"about": "By transition-state theory, at kT/h over the highest in free energy of the top and the two sides, with no tunnelling, diffusion or count of equivalent paths. Where two fragments meet, a constant is per site, and is to be multiplied by both coverages. The adsorbate's atoms vibrate harmonically on a rigid slab, with imaginary modes and those under 50 cm⁻¹ raised to that, which understates the entropy of what is loosely bound.", "°C": [200, 300, 400], "forward": {"rev-vdW-DF2_zero_point_change_to_the_top_eV": 0.02, "rev-vdW-DF2_prefactor_over_the_top_at_300_°C_per_s": "9.3e+12", "log10_rate_constant_per_s": {"rev-vdW-DF2": [4.7, 6.2, 7.2], "r²SCAN+rVV10": [3.6, 5.3, 6.5], "optB88-vdW": [5.2, 6.6, 7.6], "RPBE": [4.4, 5.9, 7.0], "range": [1.6, 1.3, 1.1], "range_without_RPBE": [1.6, 1.3, 1.1]}}, "backward": {"rev-vdW-DF2_zero_point_change_to_the_top_eV": -0.16, "rev-vdW-DF2_prefactor_over_the_top_at_300_°C_per_s": "1.7e+13", "log10_rate_constant_per_s": {"rev-vdW-DF2": [8.1, 9.0, 9.7], "r²SCAN+rVV10": [9.0, 9.8, 10.4], "optB88-vdW": [6.6, 7.9, 8.7], "RPBE": [6.4, 7.7, 8.6], "range": [2.6, 2.1, 1.8], "range_without_RPBE": [2.4, 1.9, 1.7]}}}, "in_rev-vdW-DF2": {"apart": {"Ni(EtCp)*": "Ni to 2 Ni and 2 Si; C to 1 Ni (×4)", "H*": "H to 2 Ni", "Ni*": "Ni to 4 Ni and 3 Si", "EtCpH*": "C to 1 Ni (×4)"}, "along_the_path": {"before": {"eV_against_the_top_on_the_structures_mesh": -0.62, "parting_Ni1–C10_Å": 2.04, "forming_C10–H18_Å": 2.8, "bonded": "Ni to 3 Ni and 2 Si; C to 1 Ni (×4); H to 1 Ni"}, "top": {"eV_against_the_top_on_the_structures_mesh": 0.0, "parting_Ni1–C10_Å": 1.98, "forming_C10–H18_Å": 1.65, "bonded": "Ni to 2 Ni and 2 Si; C to 1 Ni (×4)"}, "after": {"eV_against_the_top_on_the_structures_mesh": -0.34, "parting_Ni1–C10_Å": 2.15, "forming_C10–H18_Å": 1.16, "bonded": "Ni to 2 Ni and 2 Si; C to 1 Ni (×4)"}}, "at_the_top": {"bonds_to_the_slab_Å": {"Ni1–Si(s)": [2.27, 2.28], "Ni1–Ni(s)": [2.49, 2.63], "C9–Ni(s)": [2.13], "C12–Ni(s)": [2.21], "C14–Ni(s)": [2.08], "C16–Ni(s)": [2.1]}, "own_bonds_Å": {"C2–C6": 1.53, "C6–C9": 1.51, "Ni1–C10": 1.98, "C9–C10": 1.51, "C10–C12": 1.49, "C12–C14": 1.43, "C9–C16": 1.42, "C14–C16": 1.48, "Ni1–H18": 1.5}, "bader_charge_e": -0.32, "bader_charges_e": {"Ni1": 0.03, "C2": 0.03, "C6": 0.07, "C9": -0.09, "C10": -0.1, "C12": -0.14, "C14": -0.12, "C16": -0.12}, "work_function_eV": {"clean": 4.95, "with_it": 4.1}, "d_band_centre_of_the_bonded_atoms_when_clean_eV": -1.56, "largest_move_of_a_slab_atom_Å": 0.32, "wavenumbers_cm-1": "734i 55 64 102 111 129 157 176 194 221 252 266 329 376 410 459 566 613 689 706 749 755 786 831 859 939 959 962 1035 1040 1043 1093 1122 1184 1225 1249 1282 1302 1336 1360 1398 1412 1440 1443 1941 2867 2941 2949 2983 3005 3008 3071 3082 3103", "structure_Å": "Ni1 0.00 0.00 0.53; C2 2.51 -2.17 2.73; H3 1.48 -2.26 3.10; H4 3.15 -2.86 3.30; H5 2.52 -2.51 1.68; C6 3.04 -0.74 2.85; H7 3.05 -0.46 3.92; H8 4.08 -0.69 2.51; C9 2.22 0.32 2.14; C10 0.73 0.37 2.33; H11 0.37 -0.04 3.29; C12 0.34 1.79 2.08; H13 -0.60 2.19 2.47; C14 1.52 2.57 1.87; H15 1.62 3.61 2.19; C16 2.67 1.64 1.87; H17 3.68 1.99 2.11; H18 -0.12 -0.90 1.72; Ni(s) -0.73 -0.82 -1.87; Ni(s) 0.98 0.98 -1.53; Si(s) -1.27 1.37 -0.75; Si(s) 1.48 -1.20 -0.72; Ni(s) 2.88 0.50 0.12; Ni(s) 0.41 2.79 0.12"}}, "run_times": ["a search for a fragment's poses with the learned potential PET-MAD (89 atoms): 849 s on 16 vCPUs (AMD EPYC).", "a search for a step's saddles with the learned potential PET-MAD (90 atoms): 1,850 s on 16 vCPUs (AMD EPYC).", "rev-vdW-DF2 search for a saddle and its ends in our DFT code, with the learned potential PET-MAD choosing the steps, 2 runs (90 atoms): 980 to 1,496 s each on 16 vCPUs (AMD EPYC, Intel Xeon).", "rev-vdW-DF2 relaxation of a slab in our DFT code (72 atoms): 23 s on 16 vCPUs (AMD EPYC).", "rev-vdW-DF2 single point on a slab in our DFT code, with a search for lower electronic states, 3 runs (72 to 90 atoms): 17 to 958 s each on 16 vCPUs (AMD EPYC, Intel Xeon).", "r²SCAN+rVV10 single point on a slab in our DFT code, with a search for lower electronic states, 2 runs (72 to 90 atoms): 100 to 579 s each on 16 vCPUs (AMD EPYC, Intel Xeon).", "optB88-vdW single point on a slab in our DFT code, with a search for lower electronic states, 2 runs (72 to 90 atoms): 37 to 213 s each on 16 vCPUs (AMD EPYC, Intel Xeon).", "RPBE single point on a slab in our DFT code, with a search for lower electronic states, 2 runs (72 to 90 atoms): 30 to 38 s each on 16 vCPUs (AMD EPYC).", "searches for saddles and their ends with a learned potential, and not DFT (90 atoms): 9 s on one shared H100.", "rev-vdW-DF2 force constants of an adsorbate by finite differences in our DFT code, 3 runs (90 atoms): 552 to 1,380 s each on 16 vCPUs (AMD EPYC, Intel Xeon)."]}